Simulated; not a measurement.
{"formula": "Li2TiOsO6", "space_group": "R3", "property": "Mössbauer parameters", "of": {"nucleus": "189Os"}, "method": {"name": "r²SCAN", "program": "dft", "known_error": "These runs use the DFT code's usual PAW data, as the ground state did."}, "notes": ["The parameters are for atoms at rest. Velocities are for the γ ray of 36.2 keV. The coupling is eQVzz, for the ground level's tabulated quadrupole moment Q of +860 mb (Stone, IAEA, INDC(NDS)-0833, 2021).", "The hyperfine field rests on the calculated magnetic order, leaves out its orbital and dipolar parts, which can be as large, and isn't given as a value. It has hardly been tested at this nucleus, and may be several times off.", "The isomer shift is against a source of ¹⁸⁹Ir, from the density at the nucleus by a straight line that is fitted to the measured shifts of 5 sites. So few sites, none of them in an alloy, make the known error itself unsure, and three of them are complex ions, which we calculated in salts of our own choice. We haven't compared this nucleus's calculated couplings with measured ones.", "Spin–orbit coupling is left out, which can move the gradients at and beside Os. In our tests it moved some heavy elements' by next to nothing, and Bi's in Bi₂Se₃ by over half.", "The gradients are those of the magnetic state, whose order, uneven filling of the orbitals or slight distortion can give a site a gradient or an asymmetry that the structure's symmetry forbids.", "The gradient at Os depends on how its open d shell is filled, which spin–orbit coupling, left out here, can change. In our tests on four salts of Fe with nearly degenerate d orbitals, the splittings were mostly 1.6 to 3 times too large.", "The remaining notes are on the crystal's structure and ground state.", "Without a U, r²SCAN can turn an insulating oxide or halide with moments into a metal.", "The magnetic orders were compared without spin–orbit coupling, which is strong on Os, and can change which is lowest.", "r²SCAN can give a metal moments that are too large, or that the real one lacks, and can choose the wrong order."], "caution": "The crystal's structure or ground state is in some doubt; see the notes after the results.", "values": {"sites": {"Os": {"isomer_shift_mm_per_s": -0.96, "quadrupole_coupling_mm_per_s": 6.75, "Vzz_1e21_V_per_m2": 9.48, "asymmetry": 0.29, "Vzz_axis": "at 40° to its shortest bond (to O)", "contact_hyperfine_field_T": null}}}, "structure": {"cell": {"a": 5.04, "c": 13.353}, "sites": [["Li", "3a", 0, 0, 0], ["Li", "3a", 0, 0, 0.5002], ["Ti", "3a", 0, 0, 0.2174], ["Os", "3a", 0, 0, 0.714], ["O", "9b", 0.0008, 0.3816, 0.458], ["O", "9b", 0.0522, 0.7091, 0.2929]], "relaxed_in": "r²SCAN", "starting_structure": "a calculated one, made by putting other elements into a structure from the Materials Project or the Crystallography Open Database and relaxing it with the learned potential PET-OMat"}, "ground_state": {"method": "r²SCAN", "program": "dft", "energy_above_hull_meV_per_atom": 37, "magnetic_order": "antiferromagnetic", "kind_of_order_is_decided_in_this_method": false}, "notes_on_the_results": {"notes": ["At Os the calculation gives a contact hyperfine field of size 68.8 T.", "By Löwdin's projections in the DFT code, Os's d orbitals hold 5.58 electrons, and dxy + dx²−y² − (dxz + dyz)/2 − dz² is +0.12, with z along the axis of Vzz. These counts move charge from anions to cations, so they compare only between sites with like neighbours, and to about 0.03 electron. A positive imbalance makes Vzz more positive, but uneven p orbitals, which aren't counted, often outweigh it.", "The remaining notes are on the crystal's structure and ground state.", "The magnetic order is undecided, since the states that were compared may fill their orbitals differently.", "In its magnetic order, a distortion shifts atoms by up to 0.01 Å, which is averaged out in the structure that is given."]}, "run_times": {"this_property": ["r²SCAN single point with electric field gradients (20 atoms, 1,008 k-points, spin-polarised): 1.8 min on 16 vCPUs (Intel Xeon).", "r²SCAN single point with electric field gradients on a coarser k-mesh as a check (20 atoms, 480 k-points, spin-polarised): 2.0 min on 16 vCPUs (Intel Xeon).", "r²SCAN single point (20 atoms, 500 k-points, spin-polarised): 2.7 min on 16 vCPUs (Intel Xeon).", "Together these used 1.8 vCPU-hours."]}}